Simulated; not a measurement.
{"formula": "ZnGeO3", "space_group": "R3c", "property": "point defect", "of": {"defect": "interstitial Zn"}, "method": {"name": "HSE06 supercell at one k-point, with the atoms held where r²SCAN left them after a search in PBEsol, and corrected for its size", "program": "VASP 6.6.1, with our DFT code for the band gap and the permittivities, and pydefect 0.10.1 for the correction"}, "notes": ["Charges from +2 to 0 were calculated, in a supercell of 80 atoms whose images lie 10.0 Å apart. There, at one mean-value k-point, away from Γ, VASP relaxed six defect structures with PBEsol, and then, with r²SCAN, the best at each charge that the defect held. A relaxation stops, often at its first step in the second functional, once it is predicted to gain under 4 meV more in the first or 8 meV in the second, and that gain is counted. One that runs out of steps may have up to 50 meV left. The size correction (after Kumagai and Oba) uses a static permittivity of 14 to 26 by axis.", "Only its likeliest places were calculated, so a lower one may have been missed. Only the nearest neighbours are listed, so longer bonds may be left out.", "The remaining notes are on the crystal's structure and ground state.", "The gap of an oxide of Zn, Cd, In or tetravalent Sn in r²SCAN is often half the real one."], "caution": "Some of these results are doubtful; see the notes after them.", "values": {"host_band_gap_eV": 3.68, "stable_charges": [2, 1, 0], "further_charges_may_be_stable": true, "transition_levels": [{"charges": "+2/+1", "above_valence_band_eV": 3.63, "below_conduction_band_eV": 0.05, "kind": "shallow donor"}, {"charges": "+1/0", "above_valence_band_eV": 3.67, "below_conduction_band_eV": 0.01, "kind": "shallow donor"}]}, "structure": {"cell": {"a": 5.016, "c": 13.051}, "sites": [["Zn", "6a", 0, 0, 0], ["Ge", "6a", 0, 0, 0.2238], ["O", "18b", 0.0542, 0.345, 0.2967]], "relaxed_in": "r²SCAN", "starting_structure": "a calculated one from the Open Quantum Materials Database"}, "ground_state": {"method": "r²SCAN", "program": "our DFT code", "energy_above_hull_meV_per_atom": 81, "magnetic_order": "none"}, "notes_on_the_results": {"notes": ["VASP then ran HSE06 on two of the defect's structures and on the perfect cell, with the atoms held. Those are the states that were stable in r²SCAN or might become so, and the hybrid hasn't tested any other charge. The valence-band top is the perfect cell's highest level, moved by r²SCAN's step from its k-point to the true top, and the gap of 3.7 eV is HSE06's by our DFT code.", "As the Fermi level rises through the gap, the defect's charge goes from +2 to +1, then 0. (+2/+1) is shallow: no deeper state of its electron was found, and a hydrogen-like model with a calculated band mass of 0.26 free-electron masses binds it by roughly 0.048 eV. (+1/0) is shallow: no deeper state of its electron was found, and a hydrogen-like model with a calculated band mass of 0.26 free-electron masses binds it by roughly 0.012 eV. No negative state was found to be stable in the gap.", "Counting from the valence-band top, the study from r²SCAN's energies, in the same gap, has (+2/+1) at 3.49 eV; (+1/0) not settled. That study's energy at a charge of +1 isn't plain r²SCAN's, whose self-interaction tends to spread a carrier. The trapped electron's energy is taken from its orbital, as calculated in the same structure without that carrier. Not all of that study's levels are settled.", "At a charge of +2, it has 6 O at 2.00 to 2.12 Å, 1 Zn at 2.17 Å and 1 Ge at 2.43 Å.", "No run was made at a negative charge, since the search stops where PBEsol shows no level of the defect's own for more electrons, so such a state isn't ruled out.", "A shallow level's depth isn't the hybrid's own, since the model takes its mass and permittivity from the study in r²SCAN. HSE06 often makes so wide a gap too narrow, by a few tenths of an eV or, in the widest, by over 2 eV, so levels may lie further from one edge or both than is given, and one just inside the true gap may be missed.", "The remaining notes are on the crystal's structure and ground state.", "Another structure of this formula, one from the Materials Project in space group R-3, lies 65 meV per atom below the crystal."], "on_the_method": {"known_error": "This sort of defect wasn't checked systematically, but donors' levels deeper than 0.1 eV were 0.3 eV from measured ones on average, and anion vacancies' 0.5 eV."}}, "run_times": {"this_property": ["Our DFT code, r²SCAN single point (10 atoms, 98 k-points): 5 s on 4 vCPUs (Intel Xeon 6975P-C).", "Our DFT code, HSE06 single point (10 atoms, 98 k-points): 15 s on 16 vCPUs (AMD EPYC).", "Our DFT code, r²SCAN single point with band energies (10 atoms, 6×6×6 k-mesh, bands at 4 k-points): 7 s on 4 vCPUs (AMD EPYC).", "Our DFT code, r²SCAN DFPT Γ-point phonons, permittivity and Born charges with their ground state (10 atoms, 162 k-points, further k-points of its own for the field's response): 2.2 min on 4 vCPUs (AMD EPYC 7R43).", "pydefect, finite-size charge corrections, 11 runs: 2 to 3 s each on 4 vCPUs, summing to 24 s.", "Its runs, timed or not, include those on the perfect crystal, and the semilocal search for the defect's structures."]}}